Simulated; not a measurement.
{"formula": "MnSbO", "space_group": "P4/nmm", "property": "phonon spectrum", "method": {"name": "harmonic phonons by finite displacements in r²SCAN+rVV10", "program": "Our DFT code for the forces and phonopy 4.13 for the interpolation, with our own scripts for the force constants and sums", "known_error": "In our tests of r²SCAN, 11 of 136 crystals with a measured structure had an imaginary mode, and in 7 crystals whose lowest mode was at 20i to 73i cm⁻¹, VASP's lay within 9 cm⁻¹ of it."}, "notes": ["The force constants are from frozen waves at 6 distinct wavevectors, on a superlattice that is at least 7 Å across. The softest waves were calculated again with more k-points.", "The electrons are smeared by 0.15 eV, which weakens any anomaly that comes from the Fermi surface.", "The zone's boundary is listed only where a wave doubles the cell.", "The k-points can move a metal's low modes far: in our tests a denser mesh raised one by half in one metal, and made a large imaginary one real in another.", "The dispersion's lines are in the reciprocal axes of the conventional cell, and run from Γ up to the wave that doubles the primitive cell. A point with * is interpolated, which is least sure for the lowest branches, and can make a real mode imaginary. On a superlattice under 10 Å across, a low mode with * can be off by half or more, as one was in our test of HfVGe. A mode with * that lies below the lowest calculated one may be the interpolation's own error.", "A negative frequency is an imaginary one.", "The values leave out spin–orbit coupling.", "The remaining notes are on the crystal's structure and ground state.", "Without a U, r²SCAN+rVV10 can turn an insulating oxide or halide with moments into a metal.", "r²SCAN+rVV10 can give a metal moments that are too large, or that the real one lacks, and can choose the wrong order.", "r²SCAN's large moments on Mn made several metals' volumes over 5% too large in our tests."], "caution": "Some of these results are doubtful; see the notes after them.", "structure": {"origin_choice": 2, "cell": {"a": 3.969, "c": 7.384}, "sites": [["Mn", "2c", 0.25, 0.25, 0.0497], ["Sb", "2c", 0.25, 0.25, 0.4343], ["O", "2a", 0.75, 0.25, 0]], "relaxed_in": "r²SCAN+rVV10", "starting_structure": "a calculated one, made by putting other elements into a structure from the Materials Project or the Crystallography Open Database and relaxing it with the learned potential PET-OMat"}, "values": {"has_imaginary_modes": true, "most_imaginary_frequency_cm-1": -45, "most_imaginary_at": "A", "highest_frequency_cm-1": 535, "optical_frequencies_at_gamma_cm-1": [41, 41, 115, 115, 115, 121, 135, 174, 203, 203, 227, 443, 443, 535, 535], "frequencies_at_zone_boundary_cm-1": {"A": [-45, -45, 69, 69, 116, 116, 133, 133, 168, 168, 238, 238, 297, 297, 334, 334, 366, 366], "M": [-43, -43, 68, 68, 125, 125, 133, 133, 161, 161, 238, 238, 303, 303, 334, 334, 365, 365], "Z": [24, 24, 34, 34, 59, 71, 116, 116, 120, 163, 163, 202, 202, 235, 443, 443, 534, 534], "R": [27, 27, 105, 105, 132, 132, 156, 156, 161, 161, 164, 164, 286, 286, 329, 329, 483, 483], "X": [44, 44, 104, 104, 120, 120, 155, 155, 160, 160, 163, 163, 286, 286, 331, 331, 483, 483]}, "dispersion_cm-1": {"(ζ, 0, 0)": {"ζ = 0": [0, 0, 0, 41, 41, 115, 115, 115, 121, 135, 174, 203, 203, 227, 443, 443, 535, 535], "ζ = 1/8*": [-10, 37, 41, 61, 64, 113, 116, 117, 136, 139, 172, 200, 210, 228, 428, 445, 515, 531], "ζ = 1/6*": [-12, 48, 53, 73, 75, 112, 116, 118, 138, 151, 170, 198, 211, 231, 418, 447, 500, 528], "ζ = 1/4*": [-9, 66, 68, 92, 99, 116, 116, 117, 145, 164, 184, 193, 206, 246, 392, 453, 461, 519], "ζ = 3/8*": [22, 64, 89, 112, 113, 118, 133, 136, 154, 158, 180, 187, 239, 273, 350, 389, 466, 502], "ζ = 1/2": [44, 44, 104, 104, 120, 120, 155, 155, 160, 160, 163, 163, 286, 286, 331, 331, 483, 483]}, "(ζ, ζ, 0)": {"ζ = 0": [0, 0, 0, 41, 41, 115, 115, 115, 121, 135, 174, 203, 203, 227, 443, 443, 535, 535], "ζ = 1/8*": [-17, 30, 57, 59, 106, 111, 114, 123, 135, 148, 169, 200, 221, 224, 429, 433, 508, 515], "ζ = 1/4*": [-35, 68, 71, 94, 98, 112, 133, 133, 157, 192, 198, 199, 212, 262, 396, 407, 437, 463], "ζ = 3/8*": [-46, 27, 74, 81, 119, 130, 130, 140, 144, 179, 220, 225, 267, 305, 352, 359, 379, 403], "ζ = 1/2": [-43, -43, 68, 68, 125, 125, 133, 133, 161, 161, 238, 238, 303, 303, 334, 334, 365, 365]}, "(0, 0, ζ)": {"ζ = 0": [0, 0, 0, 41, 41, 115, 115, 115, 121, 135, 174, 203, 203, 227, 443, 443, 535, 535], "ζ = 1/8*": [8, 8, 16, 40, 40, 108, 115, 115, 121, 140, 173, 203, 203, 228, 443, 443, 535, 535], "ζ = 1/4*": [16, 16, 32, 38, 38, 95, 116, 116, 120, 149, 171, 202, 202, 231, 443, 443, 535, 535], "ζ = 3/8*": [22, 22, 36, 36, 48, 81, 116, 116, 120, 157, 168, 202, 202, 234, 443, 443, 534, 534], "ζ = 1/2": [24, 24, 34, 34, 59, 71, 116, 116, 120, 163, 163, 202, 202, 235, 443, 443, 534, 534]}}, "density_of_states": {"bin_width_cm-1": 40, "percent_of_modes": [4, 8, 14, 21, 11, 8, 4, 3, 5, 4, 5, 5, 3, 1], "percent_imaginary": 4.4}, "mean_frequency_cm-1": null, "zero_point_energy_meV_per_atom": null, "vibrational_entropy_J_per_K_mol_atoms": null, "isochoric_heat_capacity_J_per_K_mol_atoms": null}, "ground_state": {"method": "r²SCAN+rVV10", "program": "our DFT code", "energy_above_hull_meV_per_atom": 142, "magnetic_order": "antiferromagnetic"}, "notes_on_the_results": {"notes": ["There are imaginary modes at 2 of the 6 wavevectors that were calculated. The lowest calculated mode is 45i cm⁻¹ at A. It has 71% of its kinetic energy on Mn and 21% on Sb, and moves the atoms mostly along c. Mn moves furthest. So in r²SCAN the crystal would distort at 0 K, but that functional can invent such a mode in a magnetic metal. In our test it gave a stable ferromagnet (hcp Co) a mode of about 250i cm⁻¹ in two codes, where PBEsol has a real one at 266 cm⁻¹.", "The sums over the modes don't count as values, since they need every mode to be real. With every imaginary mode, which is 4.4% of all, taken as a real one of the same size, the sums over the zone give a mean frequency of 202 cm⁻¹, a zero-point energy of 37.5 meV per atom, and at 298 K an entropy of 33.7 and a heat capacity of 22.5 J/(K·mol of atoms).", "The forces are those of its calculated antiferromagnetic order at 0 K.", "The remaining notes are on the crystal's structure and ground state.", "The crystal's relaxation moved far from the starting structure.", "The crystal's relaxation began in space group Pmn2_1 with 6 atoms in the primitive cell, and ended within 0.03 Å of the higher symmetry of space group P4/nmm.", "The crystal's strongest bonds, judged by their lengths, formed layers before its relaxation, and now form a three-dimensional network."]}, "run_times": {"this_property": ["Our DFT code, r²SCAN+rVV10 single point, 28 runs (spin-polarised): from 13 s (12 atoms, 400 k-points) to 4.1 min (24 atoms, 432 k-points) on 16 vCPUs (AMD EPYC), summing to 45 min.", "phonopy, phonon spectrum and thermal properties from given force constants (6 atoms): 1 s on 4 vCPUs (AMD EPYC).", "phonopy, phonon density of states from given force constants (6 atoms): 2 s on 4 vCPUs (AMD EPYC).", "phonopy, phonon dispersion from given force constants (6 atoms): 2 s on 4 vCPUs (AMD EPYC).", "Together these used 12 vCPU-hours."]}}